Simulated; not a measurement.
{"formula": "VRh3", "space_group": "Pm-3m", "property": "optical response and colour of a metal", "method": {"name": "r²SCAN", "program": "dft", "known_error": "In our tests on 21 metals, its reflectance near 633 nm missed the measured one by 4 percentage points in the median, but by 19 to 28 in copper, TiN and AuAl₂, and in an earlier test by 38 in VN."}, "notes": ["The spectrum is that of independent particles, without local fields or spin–orbit coupling. The free electrons' damping isn't calculated, but taken as 0.1 eV. The transitions between bands are smeared by 0.1 eV, and their lifetimes, which would smooth peaks and dips, are left out.", "A reflectance is a flat surface's at normal incidence, and the colour is that of its mirror reflection in daylight. They and ε are means over polarisations. The film is free-standing and has that mean ε, and the sunlight is AM1.5G. The sphere is far smaller than the wavelength, and a value for a range is a mean over photon energy.", "The lowest plasmon is taken as the first energy at which ε₁ rises through zero with an ε₂ under 2, or under 5 if that zero is sharp. The strongest peak of energy loss can lie far higher. Over 8 eV ε₁ often grazes zero, so the plasmon can be many eV wide, and another zero could have counted. Its energy hasn't been tested against measurement.", "The remaining notes are on the crystal's structure and ground state.", "A real form can lie above another if it is made at high pressure or temperature. DFT can also misrank two forms, as r²SCAN puts rutile above anatase, and hcp Co above bcc."], "caution": "The crystal's structure or ground state is in some doubt; see the notes after the results.", "values": {"unscreened_plasma_energy_of_free_electrons_eV": 5.68, "lowest_plasmon_eV": 9.47, "interband_onset_eV": null, "reflectance_percent": {"450 nm": 76, "550 nm": 79, "633 nm": 74, "650 nm": 72}, "permittivity_at_633_nm": {"ε1": -7.5, "ε2": 76}, "interband_ε2": {"0.5 eV": 38, "0.75 eV": 60, "1 eV": 93, "1.25 eV": 82, "1.5 eV": 69, "2 eV": 76, "3 eV": 23, "5 eV": 6.0}, "plasmonic_quality_−ε1/ε2_at_633_nm": 0.1, "colour_CIELAB": {"L*": 91, "a*": -3, "b*": 2, "C*": 4}, "sunlight_absorbed_by_an_opaque_piece_percent": 26, "daylight_through_a_10_nm_film_percent": 5, "absorption_of_a_small_sphere_in_water_um2_per_um3": {"400 to 700 nm": 5.5, "700 to 1350 nm": 1.9}, "mean_interband_ε2_from_800_to_2500_nm": 72}, "structure": {"cell": {"a": 3.774}, "sites": [["V", "1a", 0, 0, 0], ["Rh", "3c", 0, 0.5, 0.5]], "relaxed_in": "r²SCAN", "starting_structure": "a measured one from the Crystallography Open Database"}, "ground_state": {"method": "r²SCAN", "program": "dft", "energy_above_hull_meV_per_atom": 9, "magnetic_order": "none"}, "notes_on_the_results": {"notes": ["The mean ε₁ first rises through zero at 0.57 eV, but with an ε₂ of 59 that is too damped to count as a plasmon. The lowest zero that is sharp, or has little loss, is the plasmon at 9.47 eV.", "Up to 8 eV, the mean ε₂ of the transitions between bands has a local peak of 93 at 1.0 eV. It is already over 1 at 0.3 eV, the lowest energy that is looked at, so no onset is given. A clear window, in which it stays under 1 just above the plasmon, is looked for only where the plasmon lies under 5 eV.", "The absorption of a small sphere of it in water has no strong, clear peak between 0.5 and 5 eV, but rises to 56 μm² per μm³ by 5 eV. The sphere's plasmon needs ε₁ near −3.5 and a small ε₂.", "The remaining notes are on the crystal's structure and ground state.", "The crystal lies 9 meV per atom above another structure of this formula, one from the Materials Project in space group P6_3/mmc."]}, "run_times": {"this_property": ["r²SCAN single point with independent-particle optics (4 atoms, 1,024 k-points, 38 empty bands): 88 s on 4 vCPUs (AMD EPYC)."]}}